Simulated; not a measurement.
{"material": "amorphous Mg₀.₇Sc₀.₃O₁.₁₅ on monolayer WSe₂", "family": "amorphous insulators on monolayer channels", "design": {"channel": "WSe2", "host": "Mg", "guest": "Sc", "share": 0.3, "nitrogen": 0}, "what": "band alignment of amorphous Mg₀.₇Sc₀.₃O₁.₁₅ and monolayer WSe₂, as the mean of 16 stacks", "method": "A stack is periodic, with one perfect trigonal prismatic sheet of 12 formula units between the two faces of a film of the insulator. The film was melted and quenched alone by the learned potential PET-MAD, with every mass set to 25 u, and four hydrogens on each face, which extra anions balance (two H₂O in an oxide). Restraints kept it within 21 Å, the anions apart, and each hydrogen on an anion near its face. That potential, with D3's dispersion, laid the sheet on the film and set the stack's height. Then r²SCAN+rVV10 relaxed its atoms for up to about eight steps at Γ, and r²SCAN at one other k-point lined up the sheet and the film's middle by the potentials at their atoms. The insulator's edges are medians over 6 cells of the glass alone, which PET-MAD quenched and r²SCAN relaxed. They are from PBE0 with 1/ε∞ of exact exchange, in one snapshot of PET-MAD's zero-point and 300 K vibrations. The sheet is cut from the 2H crystal, as r²SCAN+rVV10 relaxes that. Its edges are the free sheet's in HSE06, each moved as spin–orbit coupling moves r²SCAN's. The code is our DFT code, but for the crystal, the spin–orbit shifts and the glass's ε∞, which are VASP's. The optical permittivity is from r²SCAN in VASP.", "check_against_measurements": {"summary": "This method failed its check, against 20 barriers for holes by photoemission on MoS₂ and WS₂ of one or more layers. A change of insulator was 1.31 eV off (root mean square), where 0.5 was allowed and predicting no change gives 1.28. The values were 1.0 eV off, and the worst, one each of TiO₂ and ZnO, 2.5 eV. Three changes of channel on silica were 0.95 eV off, against 0.57. Six conduction edges by internal photoemission were from 0.4 eV too low to 1.4 eV too high. These figures are from before hydrogen was tethered to the anions in the melt. The channel's gap, which the barrier for electrons subtracts, is unchecked, as are the density, the permittivity and the bonds.", "properties": {}}, "caveats": ["The barriers rest on the dipoles of the film's faces, which the potential and the assumed amount of hydrogen set, and the standard errors leave that out. The potential feels no long-range field, and nothing keeps a film unpolarised. So a stack's barriers are for the film's middle, between faces whose own can differ by 2 eV. An insulator that is grown on a sheet may meet it quite differently, and its screening of the sheet's gap isn't included.", "A stack has a gap if r²SCAN gives it over 0.3 eV at its one k-point. The others are averaged in, and the mean is unsound if they are the majority.", "By our own rule, a cell is partly crystallised if its cations' strongest Bragg peak is over half a perfect crystal's. Glassy ones have 0.15 to 0.4 of it, and some lie between.", "The hybrid's gaps of these glasses can miss those of real films by about 2 eV either way. Silica's is 9.9 eV against a measured 8.9 (Afanas'ev and Stesmans, 2000).", "The quick quench leaves defects in some films, such as molecules of water, or silicon with under four anions."], "percent_of_stacks_with_a_gap": 100.0, "channel_gap_ev": 1.763, "values": {"electron_barrier_ev": 2.326, "hole_barrier_ev": 1.719, "insulator_gap_ev": 5.808, "density_g_cm3": 3.198, "optical_permittivity": 3.325}, "standard_errors_of_sampling": {"electron_barrier_ev": 0.09, "hole_barrier_ev": 0.069, "insulator_gap_ev": 0.097, "density_g_cm3": 0.019, "optical_permittivity": 0.011}, "standard_deviation_between_stacks_ev": 0.233, "with_the_glass_edges_from": {"r2scan": {"electron_barrier_ev": 1.736, "hole_barrier_ev": 0.412}, "hse06": {"electron_barrier_ev": 1.93, "hole_barrier_ev": 1.177}, "dielectric_dependent_pbe0_at_rest": {"electron_barrier_ev": 2.413, "hole_barrier_ev": 1.904}}, "partly_crystallised_but_counted_with_the_rest": {"stacks": "0 of 16", "cells_of_the_glass": "0 of 6"}, "estimate_for_four_sheets": {"how": "No such stack was calculated. Four free sheets' edges are placed by the potentials at their outermost sheet's atoms, in the monolayer's line-up. They are from a 6×6 k-mesh, which can widen the gap by about 0.1 eV.", "electron_barrier_ev": 2.442, "hole_barrier_ev": 1.776, "channel_gap_ev": 1.59}, "definitions": "The barrier for holes is the channel's valence edge less the insulator's, and that for electrons is the insulator's conduction edge less the channel's. By our own rule, the glass's valence edge passes over one filled level for every 20 anions, which in oxides usually puts it 0.2 to 0.7 eV under the highest, and with nitrogen can put it further. Its conduction edge passes over up to as many empty levels that are spread over fewer than ten atoms.", "run_times": ["r²SCAN and HSE06 on the channel in our DFT code, 2 runs (3 to 12 atoms): 24 to 45 s each on 16 vCPUs (AMD EPYC, Intel Xeon).", "melt, quench and vibrations of the glass with PET-MAD, 6 runs (129 atoms): 1,053 to 1,224 s each on 4 vCPUs (Intel Xeon).", "r²SCAN relaxation of the glass in our DFT code, 6 runs (129 atoms): 95 to 346 s each on 16 vCPUs (AMD EPYC, Intel Xeon).", "levels of the glass in our DFT code, once with HSE06 and twice with dielectric-dependent PBE0, 6 runs (129 atoms): 349 to 527 s each on 16 vCPUs (AMD EPYC).", "melt and quench of the film with PET-MAD, 16 runs (156 atoms): 1,357 to 3,594 s each on 4 vCPUs (AMD EPYC, Intel Xeon).", "relaxation of the sheet on the film with PET-MAD and D3, 16 runs (192 atoms): 542 to 952 s each on 4 vCPUs (AMD EPYC).", "r²SCAN+rVV10 relaxation of the stack in our DFT code, 16 runs (192 atoms): 79 to 324 s each on 16 vCPUs (AMD EPYC, Intel Xeon)."]}